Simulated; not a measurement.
{"formula": "LiLa2ThS5", "space_group": "Cmc2_1", "property": "plasma frequency and Fermi velocity", "method": {"name": "r²SCAN", "program": "The DFT code and BoltzTraP2 26.3.1", "known_error": "In our tests on 28 metals, its plasma frequencies missed the measured ones by 13% in the median and were mostly too high, most of all in the magnets Fe and FeSn, at 1.7 and 2.6 times the measured."}, "notes": ["BoltzTraP2 interpolated the bands from 273 irreducible k-points. The sums over the Fermi surface are at 300 K, without spin–orbit coupling. The plasma frequency is Drude's, unscreened. All electrons are taken to have one mean free path λ, which isn't calculated. Correlations that make electrons heavier are left out."], "values": {"plasma_frequency_eV": 1.77, "rms_fermi_velocity_1e5_m_per_s": 3.72, "resistivity_times_mean_free_path_1e-16_ohm_m2": 65.2, "lowest_plasma_frequency_eV": 0.28, "highest_plasma_frequency_eV": 2.71, "resistivity_times_mean_free_path_along_best_axis_1e-16_ohm_m2": 30.5, "resistivity_times_mean_free_path_along_worst_axis_1e-16_ohm_m2": null}, "structure": {"cell": {"a": 4.052, "b": 16.874, "c": 12.211}, "sites": [["Li", "4a", 0, 0.0076, 0], ["La", "4a", 0, 0.3762, 0.1769], ["La", "4a", 0, 0.3883, 0.7885], ["Th", "4a", 0, 0.3054, 0.4744], ["S", "4a", 0, 0.0008, 0.6943], ["S", "4a", 0, 0.1398, 0.476], ["S", "4a", 0, 0.191, 0.1344], ["S", "4a", 0, 0.2073, 0.8132], ["S", "4a", 0, 0.4585, 0.415]], "relaxed_in": "r²SCAN", "starting_structure": "a calculated one from the Alexandria database"}, "ground_state": {"method": "r²SCAN", "program": "dft", "energy_above_hull_meV_per_atom": 60, "magnetic_order": "none"}, "notes_on_the_results": {"notes": ["The plasma frequency is 2.71 eV along a, 1.42 along c and 0.28 along b, with a root mean square of 1.77. On their own k-mesh, these sums have 0.20 states per eV and atom at the Fermi level.", "The resistivity times λ is 30.5 × 10⁻¹⁶ Ω m² along a, 78.6 along c and 1900 along b, with a harmonic mean of 65.2. A product of over 999 isn't given as a value, since it is only rough, and the k-mesh's noise can make it far too low."]}, "run_times": {"this_property": ["r²SCAN single point with band energies, 5 runs (18 atoms, 120 k-points): from 16 s (bands at 48 k-points) to 2.4 min (bands at 320 k-points) on 16 vCPUs, summing to 6.3 min.", "BoltzTraP2, band interpolation and Boltzmann transport, 3 runs (18 atoms, 5 bands): from 3 s (48 irreducible k-points) to 4 s (273 irreducible k-points) on 4 vCPUs (AMD EPYC), summing to 10 s.", "Together these used 1.7 vCPU-hours."]}}